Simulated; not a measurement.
{"series": "Ions by the loss of NMe2 from MH(NMe2)2, in the gas", "what_changes": "the central atom, M", "about": "These values are gathered from the members' own records, and the series may have further members that aren't given here. A pair of members is compared in the methods that have both. The methods disagree on it if two put it in opposite orders, each by more than any stated margin, and it's otherwise too close to tell if one is within that margin. Signs are counted likewise. A percentage is null where the mean size is within the margin. Agreement between methods doesn't show that they're right.", "quantities": [{"quantity": "the threshold at 0 K of dissociative attachment, with the electron on what is lost, in eV", "methods_and_checks": ["A threshold is the least energy that an electron has to bring for the parts at rest, with no barrier or resonance calculated, and a negative one means that the step gives out energy. Single points in PySCF, in a triple-zeta basis with diffuse functions (quadruple zeta for CCSD(T)), on ωB97X-D3(BJ) structures, with a shared spin–orbit shift and, unless the value is vertical, zero-point energy. A member may never have been made. Each ion has the lowest form that any start reached. Other isomers weren't searched for, and may lie lower. Thresholds of attachment aren't checked against measurements."], "members": [{"member": "e⁻ + ScH(NMe2)2 → ScH(NMe2) + NMe2⁻", "ωB97M-V": 3.36, "PBE0-D3(BJ)": 3.32, "r²SCAN-D4": 3.28, "B2GP-PLYP-D3(BJ)": 3.47, "CCSD(T)": 3.53}, {"member": "e⁻ + YH(NMe2)2 → YH(NMe2) + NMe2⁻", "ωB97M-V": 3.26, "PBE0-D3(BJ)": 3.16, "r²SCAN-D4": 3.08, "B2GP-PLYP-D3(BJ)": 3.27, "CCSD(T)": 3.27}, {"member": "e⁻ + LaH(NMe2)2 → LaH(NMe2) + NMe2⁻", "ωB97M-V": 3.15, "PBE0-D3(BJ)": 3.05, "r²SCAN-D4": 2.93, "B2GP-PLYP-D3(BJ)": 3.14, "CCSD(T)": 3.1}, {"member": "e⁻ + HfH(NMe2)2 → HfH(NMe2) + NMe2⁻", "ωB97M-V": 3.47, "PBE0-D3(BJ)": 3.61, "r²SCAN-D4": 3.65, "B2GP-PLYP-D3(BJ)": 3.62, "CCSD(T)": 3.42}, {"member": "e⁻ + BH(NMe2)2 → BH(NMe2) + NMe2⁻", "ωB97M-V": 4.39, "PBE0-D3(BJ)": 4.24, "r²SCAN-D4": 4.02, "B2GP-PLYP-D3(BJ)": 4.29, "CCSD(T)": 4.3}, {"member": "e⁻ + AlH(NMe2)2 → AlH(NMe2) + NMe2⁻", "ωB97M-V": 3.53, "PBE0-D3(BJ)": 3.28, "r²SCAN-D4": 3.18, "B2GP-PLYP-D3(BJ)": 3.44, "CCSD(T)": 3.45}, {"member": "e⁻ + GaH(NMe2)2 → GaH(NMe2) + NMe2⁻", "ωB97M-V": 2.72, "PBE0-D3(BJ)": 2.64, "r²SCAN-D4": 2.52, "B2GP-PLYP-D3(BJ)": 2.78, "CCSD(T)": 2.81}, {"member": "e⁻ + InH(NMe2)2 → InH(NMe2) + NMe2⁻", "ωB97M-V": 2.04, "PBE0-D3(BJ)": 1.93, "r²SCAN-D4": 1.78, "B2GP-PLYP-D3(BJ)": 2.05, "CCSD(T)": 2.08}, {"member": "e⁻ + SiH(NMe2)2 → SiH(NMe2) + NMe2⁻", "ωB97M-V": 1.6, "PBE0-D3(BJ)": 1.85, "r²SCAN-D4": 1.84, "B2GP-PLYP-D3(BJ)": 1.77, "CCSD(T)": 1.68}, {"member": "e⁻ + GeH(NMe2)2 → GeH(NMe2) + NMe2⁻", "ωB97M-V": 0.73, "PBE0-D3(BJ)": 0.88, "r²SCAN-D4": 0.86, "B2GP-PLYP-D3(BJ)": 0.83, "CCSD(T)": 0.77}, {"member": "e⁻ + SnH(NMe2)2 → SnH(NMe2) + NMe2⁻", "ωB97M-V": 0.5, "PBE0-D3(BJ)": 0.59, "r²SCAN-D4": 0.6, "B2GP-PLYP-D3(BJ)": 0.51, "CCSD(T)": 0.49}], "agreement": {"margin": 0.05, "all methods": {"on_each_member's_sign": {"agree": 11, "disagree": 0}, "on_each_pair's_order": {"agree": 51, "disagree": 4}}, "PBE0-D3(BJ) against ωB97M-V": {"on_each_member's_sign": {"agree": 11, "disagree": 0}, "on_each_pair's_order": {"agree": 53, "disagree": 1, "too_close_to_tell": 1}, "mean_difference": -0.0182, "mean_absolute_difference_as_percent_of_the_mean_size": 5.1, "mean_absolute_difference_in_changes_between_members_as_percent_of_their_mean_size": 12.4}, "r²SCAN-D4 against ωB97M-V": {"on_each_member's_sign": {"agree": 11, "disagree": 0}, "on_each_pair's_order": {"agree": 52, "disagree": 3}, "mean_difference": -0.0918, "mean_absolute_difference_as_percent_of_the_mean_size": 8.0, "mean_absolute_difference_in_changes_between_members_as_percent_of_their_mean_size": 18.0}, "B2GP-PLYP-D3(BJ) against ωB97M-V": {"on_each_member's_sign": {"agree": 11, "disagree": 0}, "on_each_pair's_order": {"agree": 53, "disagree": 1, "too_close_to_tell": 1}, "mean_difference": 0.0382, "mean_absolute_difference_as_percent_of_the_mean_size": 2.9, "mean_absolute_difference_in_changes_between_members_as_percent_of_their_mean_size": 7.4}, "CCSD(T) against ωB97M-V": {"on_each_member's_sign": {"agree": 11, "disagree": 0}, "on_each_pair's_order": {"agree": 52, "disagree": 2, "too_close_to_tell": 1}, "mean_difference": 0.0136, "mean_absolute_difference_as_percent_of_the_mean_size": 2.5, "mean_absolute_difference_in_changes_between_members_as_percent_of_their_mean_size": 6.6}}}, {"quantity": "the threshold at 0 K of dissociative ionisation, in eV", "methods_and_checks": ["A threshold is the least energy that an electron has to bring for the parts at rest, with no barrier or resonance calculated, and a negative one means that the step gives out energy. Single points in PySCF, in a triple-zeta basis with diffuse functions (quadruple zeta for CCSD(T)), on ωB97X-D3(BJ) structures, with a shared spin–orbit shift and, unless the value is vertical, zero-point energy. A member may never have been made. Each ion has the lowest form that any start reached. Other isomers weren't searched for, and may lie lower. The check that follows covers only the members that are marked as within it. On 16 measured thresholds of dissociative ionisation (of halomethanes, three hydrides and three carbonyls), ωB97M-V is off by a mean of 0.25 eV (2.1%), which passes the limit of 3% that was set beforehand, as do its trends."], "members": [{"member": "e⁻ + ScH(NMe2)2 → ScH(NMe2)⁺ + NMe2 + 2 e⁻", "ωB97M-V": 9.62, "PBE0-D3(BJ)": 9.54, "r²SCAN-D4": 9.44, "B2GP-PLYP-D3(BJ)": 9.74, "CCSD(T)": 9.89}, {"member": "e⁻ + YH(NMe2)2 → YH(NMe2)⁺ + NMe2 + 2 e⁻", "ωB97M-V": 9.24, "PBE0-D3(BJ)": 9.12, "r²SCAN-D4": 9.01, "B2GP-PLYP-D3(BJ)": 9.31, "CCSD(T)": 9.39}, {"member": "e⁻ + HfH(NMe2)2 → HfH(NMe2)⁺ + NMe2 + 2 e⁻", "ωB97M-V": 10.27, "PBE0-D3(BJ)": 10.18, "r²SCAN-D4": 10.2, "B2GP-PLYP-D3(BJ)": 10.29, "CCSD(T)": 10.39}, {"member": "e⁻ + BH(NMe2)2 → BH(NMe2)⁺ + NMe2 + 2 e⁻", "ωB97M-V": 11.1, "PBE0-D3(BJ)": 11.12, "r²SCAN-D4": 10.98, "B2GP-PLYP-D3(BJ)": 11.06, "CCSD(T)": 11.19}, {"member": "e⁻ + AlH(NMe2)2 → AlH(NMe2)⁺ + NMe2 + 2 e⁻", "ωB97M-V": 10.52, "PBE0-D3(BJ)": 10.45, "r²SCAN-D4": 10.41, "B2GP-PLYP-D3(BJ)": 10.51, "CCSD(T)": 10.62}, {"member": "e⁻ + GaH(NMe2)2 → GaH(NMe2)⁺ + NMe2 + 2 e⁻", "ωB97M-V": 9.72, "PBE0-D3(BJ)": 9.62, "r²SCAN-D4": 9.6, "B2GP-PLYP-D3(BJ)": 9.75, "CCSD(T)": 9.88}, {"member": "e⁻ + InH(NMe2)2 → InH(NMe2)⁺ + NMe2 + 2 e⁻", "ωB97M-V": 8.96, "PBE0-D3(BJ)": 8.81, "r²SCAN-D4": 8.75, "B2GP-PLYP-D3(BJ)": 8.94, "CCSD(T)": 9.07}, {"member": "e⁻ + SiH(NMe2)2 → SiH(NMe2)⁺ + NMe2 + 2 e⁻", "ωB97M-V": 10.17, "PBE0-D3(BJ)": 10.17, "r²SCAN-D4": 10.05, "B2GP-PLYP-D3(BJ)": 10.15, "CCSD(T)": 10.27}, {"member": "e⁻ + GeH(NMe2)2 → GeH(NMe2)⁺ + NMe2 + 2 e⁻", "ωB97M-V": 9.53, "PBE0-D3(BJ)": 9.5, "r²SCAN-D4": 9.44, "B2GP-PLYP-D3(BJ)": 9.53, "CCSD(T)": 9.62}, {"member": "e⁻ + SnH(NMe2)2 → SnH(NMe2)⁺ + NMe2 + 2 e⁻", "ωB97M-V": 8.69, "PBE0-D3(BJ)": 8.6, "r²SCAN-D4": 8.6, "B2GP-PLYP-D3(BJ)": 8.74, "CCSD(T)": 8.87}], "agreement": {"margin": 0.05, "all methods": {"on_each_member's_sign": {"agree": 10, "disagree": 0}, "on_each_pair's_order": {"agree": 42, "disagree": 0, "too_close_to_tell": 3}}, "PBE0-D3(BJ) against ωB97M-V": {"on_each_member's_sign": {"agree": 10, "disagree": 0}, "on_each_pair's_order": {"agree": 43, "disagree": 0, "too_close_to_tell": 2}, "mean_difference": -0.071, "mean_absolute_difference_as_percent_of_the_mean_size": 0.8, "mean_absolute_difference_in_changes_between_members_as_percent_of_their_mean_size": 7.0}, "r²SCAN-D4 against ωB97M-V": {"on_each_member's_sign": {"agree": 10, "disagree": 0}, "on_each_pair's_order": {"agree": 44, "disagree": 0, "too_close_to_tell": 1}, "mean_difference": -0.134, "mean_absolute_difference_as_percent_of_the_mean_size": 1.4, "mean_absolute_difference_in_changes_between_members_as_percent_of_their_mean_size": 6.9}, "B2GP-PLYP-D3(BJ) against ωB97M-V": {"on_each_member's_sign": {"agree": 10, "disagree": 0}, "on_each_pair's_order": {"agree": 44, "disagree": 0, "too_close_to_tell": 1}, "mean_difference": 0.02, "mean_absolute_difference_as_percent_of_the_mean_size": 0.4, "mean_absolute_difference_in_changes_between_members_as_percent_of_their_mean_size": 6.4}, "CCSD(T) against ωB97M-V": {"on_each_member's_sign": {"agree": 10, "disagree": 0}, "on_each_pair's_order": {"agree": 44, "disagree": 0, "too_close_to_tell": 1}, "mean_difference": 0.137, "mean_absolute_difference_as_percent_of_the_mean_size": 1.4, "mean_absolute_difference_in_changes_between_members_as_percent_of_their_mean_size": 6.8}}}, {"quantity": "the threshold at 0 K of dissociative attachment, with the electron on what remains, in eV", "methods_and_checks": ["A threshold is the least energy that an electron has to bring for the parts at rest, with no barrier or resonance calculated, and a negative one means that the step gives out energy. Single points in PySCF, in a triple-zeta basis with diffuse functions (quadruple zeta for CCSD(T)), on ωB97X-D3(BJ) structures, with a shared spin–orbit shift and, unless the value is vertical, zero-point energy. A member may never have been made. Each ion has the lowest form that any start reached. Other isomers weren't searched for, and may lie lower. Thresholds of attachment aren't checked against measurements."], "members": [{"member": "e⁻ + ScH(NMe2)2 → ScH(NMe2)⁻ + NMe2", "note": "In the reference determinant of CCSD(T), ScH(NMe2)⁻ is a mixture of spins (⟨S²⟩ is 0.58, against 0.00 for a pure singlet), which makes CCSD(T) less sure.", "ωB97M-V": 3.23, "PBE0-D3(BJ)": 3.12, "r²SCAN-D4": 3.02, "B2GP-PLYP-D3(BJ)": 3.33, "CCSD(T)": 3.29}, {"member": "e⁻ + YH(NMe2)2 → YH(NMe2)⁻ + NMe2", "ωB97M-V": 2.97, "PBE0-D3(BJ)": 2.88, "r²SCAN-D4": 2.87, "B2GP-PLYP-D3(BJ)": 2.99, "CCSD(T)": 2.81}, {"member": "e⁻ + HfH(NMe2)2 → HfH(NMe2)⁻ + NMe2", "note": "In the reference determinant of B2GP-PLYP-D3(BJ), HfH(NMe2)⁻ is a mixture of spins (⟨S²⟩ is 1.03, against 0.75 for a pure doublet), which makes B2GP-PLYP-D3(BJ) less sure.", "ωB97M-V": 3.79, "PBE0-D3(BJ)": 3.77, "r²SCAN-D4": 3.77, "B2GP-PLYP-D3(BJ)": 4.01, "CCSD(T)": 3.77}, {"member": "e⁻ + BH(NMe2)2 → BH(NMe2)⁻ + NMe2", "ωB97M-V": 4.9, "PBE0-D3(BJ)": 4.85, "r²SCAN-D4": 4.68, "B2GP-PLYP-D3(BJ)": 4.97, "CCSD(T)": 4.86}, {"member": "e⁻ + AlH(NMe2)2 → AlH(NMe2)⁻ + NMe2", "ωB97M-V": 2.85, "PBE0-D3(BJ)": 2.7, "r²SCAN-D4": 2.67, "B2GP-PLYP-D3(BJ)": 2.97, "CCSD(T)": 2.87}, {"member": "e⁻ + GaH(NMe2)2 → GaH(NMe2)⁻ + NMe2", "ωB97M-V": 1.82, "PBE0-D3(BJ)": 1.78, "r²SCAN-D4": 1.67, "B2GP-PLYP-D3(BJ)": 2.01, "CCSD(T)": 1.99}, {"member": "e⁻ + InH(NMe2)2 → InH(NMe2)⁻ + NMe2", "ωB97M-V": 0.83, "PBE0-D3(BJ)": 0.73, "r²SCAN-D4": 0.58, "B2GP-PLYP-D3(BJ)": 0.89, "CCSD(T)": 0.89}, {"member": "e⁻ + SiH(NMe2)2 → SiH(NMe2)⁻ + NMe2", "ωB97M-V": 2.08, "PBE0-D3(BJ)": 2.06, "r²SCAN-D4": 1.96, "B2GP-PLYP-D3(BJ)": 2.22, "CCSD(T)": 2.13}, {"member": "e⁻ + GeH(NMe2)2 → GeH(NMe2)⁻ + NMe2", "ωB97M-V": 0.97, "PBE0-D3(BJ)": 0.95, "r²SCAN-D4": 0.86, "B2GP-PLYP-D3(BJ)": 1.1, "CCSD(T)": 1.05}, {"member": "e⁻ + SnH(NMe2)2 → SnH(NMe2)⁻ + NMe2", "ωB97M-V": 0.37, "PBE0-D3(BJ)": 0.34, "r²SCAN-D4": 0.29, "B2GP-PLYP-D3(BJ)": 0.45, "CCSD(T)": 0.42}], "agreement": {"margin": 0.05, "all methods": {"on_each_member's_sign": {"agree": 10, "disagree": 0}, "on_each_pair's_order": {"agree": 44, "disagree": 1}}, "PBE0-D3(BJ) against ωB97M-V": {"on_each_member's_sign": {"agree": 10, "disagree": 0}, "on_each_pair's_order": {"agree": 45, "disagree": 0}, "mean_difference": -0.063, "mean_absolute_difference_as_percent_of_the_mean_size": 2.6, "mean_absolute_difference_in_changes_between_members_as_percent_of_their_mean_size": 3.1}, "r²SCAN-D4 against ωB97M-V": {"on_each_member's_sign": {"agree": 10, "disagree": 0}, "on_each_pair's_order": {"agree": 45, "disagree": 0}, "mean_difference": -0.144, "mean_absolute_difference_as_percent_of_the_mean_size": 6.0, "mean_absolute_difference_in_changes_between_members_as_percent_of_their_mean_size": 5.0}, "B2GP-PLYP-D3(BJ) against ωB97M-V": {"on_each_member's_sign": {"agree": 10, "disagree": 0}, "on_each_pair's_order": {"agree": 44, "disagree": 0, "too_close_to_tell": 1}, "mean_difference": 0.113, "mean_absolute_difference_as_percent_of_the_mean_size": 4.7, "mean_absolute_difference_in_changes_between_members_as_percent_of_their_mean_size": 4.2}, "CCSD(T) against ωB97M-V": {"on_each_member's_sign": {"agree": 10, "disagree": 0}, "on_each_pair's_order": {"agree": 44, "disagree": 1}, "mean_difference": 0.027, "mean_absolute_difference_as_percent_of_the_mean_size": 3.0, "mean_absolute_difference_in_changes_between_members_as_percent_of_their_mean_size": 5.6}}}]}